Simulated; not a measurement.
{"formula": "WOCl3", "space_group": "P4_2/mnm", "property": "effective masses", "method": {"name": "r²SCAN+U+rVV10 without spin–orbit coupling or phonons, as the bare bands' conductivity masses, averaged over each edge's carriers at 300 K", "program": "The DFT code and BoltzTraP2 26.3.1"}, "notes": ["A carrier's mass is the harmonic mean over directions.", "The distance to the next band is the least at one k-point, among the states within 0.1 eV of the edge.", "Spin–orbit coupling on its heavy atoms can change the masses markedly.", "The moments are held in their order, which a real crystal may have lost at 300 K. Another order, even of nearly the same energy, can halve or double a heavy mass.", "Values are capped at 50 mₑ. A heavier mass is only rough, and the interpolation's noise can make it far too light.", "These masses can depend strongly on the U, and with the same U two codes differed by a quarter in one of our tests. Real carriers in such a crystal may hop as small polarons, which are left out.", "The remaining notes are on the crystal's structure and ground state.", "The magnetic orders were compared without spin–orbit coupling, which is strong on W, and can change which is lowest.", "r²SCAN+U+rVV10 can choose the wrong magnetic order, or give one to a crystal that really has none.", "A U can give moments to a compound with one d electron that really has none, as it does the metal SrVO₃, and VO₂, whose ions really pair."], "caution": "Some of these results are doubtful; see the notes after them.", "structure": {"cell": {"a": 10.888, "c": 3.736}, "sites": [["W", "4f", 0.1213, 0.1213, 0], ["O", "4g", 0.391, 0.609, 0], ["Cl", "4g", 0.1086, 0.8914, 0], ["Cl", "8i", 0.1122, 0.3306, 0]], "relaxed_in": "r²SCAN+U+rVV10 (U = 3 eV on W)", "starting_structure": "a calculated one from the Materials Project"}, "values": {"electron_mass_mₑ": 1.5, "electron_masses_by_direction_mₑ": {"in the ab plane": "over 50", "along c": 0.5}, "electron_density_of_states_mass_mₑ": 4.6, "effective_density_of_conduction_states_at_300_K_per_cm3": 2.5e+20, "conduction_bottom_at": "Γ", "distance_to_the_next_conduction_band_of_its_spin_eV": 0.35, "hole_mass_mₑ": 19, "hole_masses_by_direction_mₑ": {"in the ab plane": 18, "along c": 22}, "hole_density_of_states_mass_mₑ": 11, "effective_density_of_valence_states_at_300_K_per_cm3": 8.8e+20, "valence_top_at": "A", "distance_to_the_next_valence_band_of_its_spin_eV": 0.03}, "ground_state": {"method": "r²SCAN+U+rVV10", "program": "dft", "energy_above_hull_meV_per_atom": 0, "magnetic_order": "antiferromagnetic", "kind_of_order_is_decided_in_this_method": false}, "notes_on_the_results": {"notes": ["Electrons, whose edge lies at Γ: 900 mₑ in the ab plane and 0.50 along c, with a harmonic mean of 1.51. Their density-of-states mass, with all bands and valleys, is 4.57 mₑ. At the edge's own wavevector, the next band of its spin lies 0.40 eV higher. Among the states within 0.1 eV of the edge, that vertical distance falls to about 0.35 eV.", "The remaining notes are on the crystal's structure and ground state.", "The magnetic order is undecided, since the lowest states are too close to rank with confidence.", "The gap depends on the order: in r²SCAN+U+rVV10 and on the same k-points, another state, with a net moment of 1.0 μB per formula unit, has a gap that is 0.38 eV narrower.", "The gap in r²SCAN+U+rVV10 may be too narrow, but a U on Mo or W can also open a gap in a crystal that is really a metal."], "on_the_method": {"known_error": "We have no test on magnets or on bands as narrow as its holes', whose masses depend strongly on the functional and the U, and whose real carriers often hop as small polarons."}}, "run_times": {"this_property": ["r²SCAN+U+rVV10 single point with band energies, 6 runs (20 atoms, 80 k-points, spin-polarised): from 22 s (bands at 52 k-points) to 66 s (bands at 320 k-points) on 16 vCPUs (AMD EPYC), summing to 4.5 min.", "BoltzTraP2, band interpolation and Boltzmann transport (20 atoms, 8 bands, 429 irreducible k-points): 8 s on 4 vCPUs (Intel Xeon).", "Together these used 73 vCPU-minutes."]}}